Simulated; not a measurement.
{"formula": "Sr2MnMoO6", "space_group": "P2_1/c", "property": "electric field gradients and quadrupole couplings", "method": {"name": "r²SCAN+U (U = 1.7 eV on Mn and 2.7 eV on Mo)", "program": "dft", "known_error": "In our tests on 74 crystals, none a known magnet or with a U, 83 quadrupole couplings lay typically 10% from the measured ones, but small ones can be far off, and in four salts with nearly degenerate d orbitals Fe's Mössbauer splittings were mostly 1.6 to 3 times too large."}, "notes": ["The gradients are for atoms at rest. Vzz is the tensor's principal value of largest size. A coupling is the size of eQVzz/h, for the isotope's tabulated quadrupole moment Q (Stone, IAEA, INDC(NDS)-0833, 2021). A site's number counts its element's sites in the structure's order.", "The gradients are those of the magnetic state, whose order, uneven filling of the orbitals or slight distortion can give a site a gradient or an asymmetry that the structure's symmetry forbids. Where it makes a site's atoms differ, the largest is given. An NQR line leaves out the hyperfine field of that order, which would split it.", "The remaining notes are on the crystal's structure and ground state.", "In our tests on oxides of divalent Mn or Ni, the gap in r²SCAN with a U was mostly too narrow, by up to 1.8 eV.", "r²SCAN+U can choose the wrong magnetic order, or give one to a crystal that really has none."], "structure": {"cell": {"a": 5.662, "b": 5.676, "c": 9.788, "beta": 125.23}, "sites": [["Sr", "4e", 0.2542, 0.0281, 0.7495], ["Mn", "2a", 0, 0, 0], ["Mo", "2d", 0.5, 0, 0.5], ["O", "4e", 0.2011, 0.0127, 0.2642], ["O", "4e", 0.2655, 0.7046, 0.0321], ["O", "4e", 0.3317, 0.2316, 0.0339]], "relaxed_in": "r²SCAN+U (U = 1.7 eV on Mn and 2.7 eV on Mo)", "starting_structure": "a measured one from the Crystallography Open Database"}, "values": {"sites": {"Sr": {"Vzz_1e21_V_per_m2": -3.84, "asymmetry": 0.7, "isotope": "87Sr", "quadrupole_coupling_size_MHz": 28.3, "highest_NQR_line_MHz": 4.53}, "Mn": {"Vzz_1e21_V_per_m2": 0.45, "asymmetry": 0.34, "Vzz_axis": "at 84° to its shortest bond (to O)", "isotope": "55Mn", "quadrupole_coupling_size_MHz": 3.6, "highest_NQR_line_MHz": 1.06}, "Mo": {"Vzz_1e21_V_per_m2": 0.7, "asymmetry": 0.62, "isotope": "95Mo", "quadrupole_coupling_size_MHz": 0.372, "highest_NQR_line_MHz": 0.105}, "O1": {"Vzz_1e21_V_per_m2": 1.95, "asymmetry": 0.35, "isotope": "17O", "quadrupole_coupling_size_MHz": 1.21, "highest_NQR_line_MHz": 0.354}, "O2": {"Vzz_1e21_V_per_m2": 1.88, "asymmetry": 0.5, "isotope": "17O", "quadrupole_coupling_size_MHz": 1.16, "highest_NQR_line_MHz": 0.333}, "O3": {"Vzz_1e21_V_per_m2": 2.0, "asymmetry": 0.5, "isotope": "17O", "quadrupole_coupling_size_MHz": 1.24, "highest_NQR_line_MHz": 0.355}}}, "ground_state": {"method": "r²SCAN+U", "program": "dft", "energy_above_hull_meV_per_atom": 0, "magnetic_order": "antiferromagnetic"}, "notes_on_the_results": {"notes": ["By Löwdin's projections, Mn's d orbitals hold 5.21 electrons, and dxy + dx²−y² − (dxz + dyz)/2 − dz² is 0.00, with z along the axis of Vzz. These counts move charge from anions to cations, so they compare only between sites with like neighbours, and to about 0.03 electron. A positive imbalance makes Vzz more positive, but uneven p orbitals, which aren't counted, often outweigh it."]}, "run_times": {"this_property": ["r²SCAN+U single point with electric field gradients (40 atoms, 80 k-points, spin-polarised): 44 s on 16 vCPUs (Intel Xeon).", "r²SCAN+U single point (40 atoms, 80 k-points, spin-polarised): 50 s on 16 vCPUs (AMD EPYC).", "Together these used 25 vCPU-minutes."]}}